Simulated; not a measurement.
{"formula": "Ca3Mg2Zn2", "space_group": "C2/m", "property": "relaxed structure and formation energy", "method": {"name": "r²SCAN", "program": "dft", "known_error": "On alloys and other crystals with few anions or none in our tests, it missed measured formation enthalpies by 0.05 eV per atom and volumes by 1.5% on average. Its competing phases and elements may have used any of our builds. Put on one zero, their energies agreed within 0.13 meV per atom in nine of ten, but about one magnetic run in fifty ended in another state."}, "notes": ["A learned potential took the relaxation's first steps, and DFT finished it. No distortion of lower symmetry was looked for, except any that an order of spins or orbitals brings, so the crystal may be unstable against one.", "The hull is built from a list of measured and predicted phases of these elements, in the same method. Most of those were relaxed by a learned potential and then loosely by DFT, which in a few left the potential's cell as it was.", "The states at the Fermi level are averaged over about 0.1 eV.", "A label such as Ca1 counts that element's sites, in the structure's order.", "The formation energy is relative to fcc Ca, hcp Mg and hcp Zn.", "Our list of phases has no other structure of this formula, so none was compared."], "values": {"formation_energy_eV_per_atom": -0.151, "energy_above_hull_meV_per_atom": 49, "cohesive_energy_eV_per_atom": 1.95, "band_gap_eV": 0.0, "states_at_fermi_level_per_eV_per_atom": 0.64, "unenhanced_sommerfeld_coefficient_mJ_per_K2_per_mol_of_atoms": 1.5, "density_g_per_cm3": 2.63, "volume_Å3_per_atom": 27.05, "magnetic_order": "none", "dimensions_of_bonding": 3, "is_polar": false, "nearest_neighbours_Å": {"Zn–Zn": 2.55, "Mg–Zn": 2.89, "Ca–Zn": 3.06}, "neighbours": {"Ca1": "2 Zn at 3.06 Å (180° apart), 6 Mg (4 at 3.41 and 2 at 3.53 Å) and 4 Ca at 3.69 Å [distorted cuboctahedron]", "Ca2": "5 Zn (2 at 3.14, 1 at 3.25 and 2 at 3.29 Å), 4 Mg (2 at 3.58, 1 at 3.62 and 1 at 3.74 Å) and 5 Ca (2 at 3.69, 2 at 3.80 and 1 at 3.89 Å)", "Mg": "2 Zn at 2.89 Å (100° apart), 2 Mg at 3.34 Å and 7 Ca at 3.41 to 3.74 Å", "Zn": "1 Zn at 2.55 Å, 2 Mg at 2.89 Å and 6 Ca at 3.06 to 3.29 Å"}, "lowest_mixture_of_other_formulas": [{"formula": "CaZn", "space_group": "Pnma", "share_of_atoms": 0.571, "formation_energy_eV_per_atom": -0.252, "structure_is_by_analogy": true}, {"formula": "CaMg2", "space_group": "P6_3/mmc", "share_of_atoms": 0.429, "formation_energy_eV_per_atom": -0.131, "structure_is_from": "the Materials Project"}], "energy_above_that_mixture_meV_per_atom": 49}, "structure": {"cell": {"a": 11.344, "b": 4.442, "c": 7.617, "beta": 99.38}, "sites": [["Ca", "2a", 0, 0, 0], ["Ca", "4i", 0.3677, 0, 0.6333], ["Mg", "4i", 0.3113, 0, 0.1513], ["Zn", "4i", 0.0817, 0, 0.6368]], "relaxed_in": "r²SCAN", "before_relaxation": {"source": "a calculated one from the Alexandria database", "space_group": "C2/m", "cell": {"a": 11.269, "b": 4.539, "c": 7.575, "beta": 99.07}, "sites": [["Ca", "2a", 0, 0, 0], ["Ca", "4i", 0.3684, 0, 0.6349], ["Mg", "4i", 0.3114, 0, 0.1508], ["Zn", "4i", 0.084, 0, 0.6376]]}}, "notes_on_the_results": {"notes": ["No lower state came from starting with parallel or opposed spins."]}, "run_times": {"relaxation_and_ground_state": ["The learned potential PET-MAD, first guess at the structure, which DFT may not use (7 atoms): 17 s on 4 vCPUs (AMD EPYC).", "r²SCAN single point, 7 runs (7 atoms): from 9 s (192 k-points, light settings) to 33 s (192 k-points, spin-polarised, light settings) on 4 vCPUs (AMD EPYC), summing to 2.2 min.", "r²SCAN single point, 4 runs: from 8 s to 13 s (both of those: 14 atoms, 96 k-points, spin-polarised, light settings) on 16 vCPUs (AMD EPYC), summing to 42 s.", "r²SCAN relaxation, 2 runs (7 atoms): 15 s (200 k-points, 8 steps) and 20 s (576 k-points, 6 steps) on 16 vCPUs (AMD EPYC).", "r²SCAN single point with band energies (7 atoms, 240 k-points, bands at 353 k-points): 12 s on 16 vCPUs (AMD EPYC).", "Together these used 34 vCPU-minutes."]}}